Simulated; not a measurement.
{"formula": "ScInSn", "space_group": "Cmcm", "property": "band gap", "method": {"name": "HSE06, without phonons or spin–orbit coupling", "program": "dft", "known_error": "In our tests HSE06 closed several narrow gaps, of up to 0.3 eV, and an optical one of 0.75 eV. A zero can also be false where the real crystal has a lower symmetry."}, "values": {"band_gap_eV": 0.0, "band_gap_with_spin_orbit_eV": null}, "structure": {"cell": {"a": 4.268, "b": 15.475, "c": 4.214}, "sites": [["Sc", "4c", 0, 0.089, 0.25], ["In", "4c", 0, 0.7449, 0.25], ["Sn", "4c", 0, 0.4284, 0.25]], "relaxed_in": "r²SCAN", "starting_structure": "a calculated one from the Alexandria database"}, "ground_state": {"method": "r²SCAN", "program": "dft", "energy_above_hull_meV_per_atom": 11, "band_gap_eV": 0.0, "band_gap_with_spin_orbit_eV": 0.0, "magnetic_order": "none"}, "notes_on_the_results": {"notes": ["HSE06 with spin–orbit coupling wasn't run, since so plain a metal would have no gap with it either."]}, "run_times": {"this_property": ["HSE06 single point with band energies (6 atoms, 100 k-points, bands at 6 k-points): 18 s on 16 vCPUs (AMD EPYC)."]}}